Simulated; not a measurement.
{"formula": "NbV7Mo4", "space_group": "P-1", "property": "Bader charges", "method": {"name": "r²SCAN, with Bader's analysis of the density", "program": "our DFT code", "known_error": "In our tests on over 100 crystals, our DFT code's and VASP's mean charges of an element differed by 0.01 e in the median, and by about 0.3 e at most, in perchlorates, where our DFT code's match a calculation with all the electrons."}, "notes": ["Sites are numbered by element in the order of the structure's list, and are given only where an element's atoms differ by 0.05 e or more.", "A Bader charge is not an oxidation state: in a salt it's usually smaller, and in an alloy it also counts how the atoms share the space.", "Our own script averages the atoms' charges, and gives any maximum of the density on a bond between two like atoms of a non-metal or metalloid to those atoms.", "Electrons between the atoms, as in an electride, count as an atom's unless the density has a maximum there."], "values": {"mean_charges_e": {"Nb": 0.04, "V": 0.38, "Mo": -0.67}, "charges_of_unlike_sites_e": {"V1": 0.35, "V2": 0.41, "V3": 0.44, "V4": 0.3, "Mo1": -0.64, "Mo2": -0.7}, "mean_basin_volumes_Å3": {"Nb": 16.3, "V": 12.2, "Mo": 17.9}}, "structure": {"cell": {"a": 2.727, "b": 5.003, "c": 12.919, "alpha": 88.38, "beta": 89.24, "gamma": 79.04}, "sites": [["Nb", "1a", 0, 0, 0], ["V", "1e", 0.5, 0.5, 0], ["V", "2i", 0.0058, 0.0034, 0.3386], ["V", "2i", 0.2572, 0.247, 0.8261], ["V", "2i", 0.2607, 0.2451, 0.4992], ["Mo", "2i", 0.2494, 0.2553, 0.1721], ["Mo", "2i", 0.4965, 0.5073, 0.3392]], "relaxed_in": "r²SCAN", "starting_structure": "a calculated one from the Alexandria database"}, "ground_state": {"method": "r²SCAN", "program": "our DFT code", "energy_above_hull_meV_per_atom": 53, "magnetic_order": "none"}, "run_times": {"this_property": ["Our DFT code, r²SCAN single point with Bader charges (12 atoms, 540 k-points): 35 s on 16 vCPUs (AMD EPYC)."]}}